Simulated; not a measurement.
{"about": "The threshold displacement energy is the least kinetic energy that one atom of a crystal has to be given for a defect to be left behind. It decides which ions and electrons damage the crystal in plasma etching, ion implantation and electron microscopy, and it depends strongly on the direction of the kick.", "case": "Al, bonded to 4 N, in AlN (wurtzite structure), kicked in one direction (about 3° off [0 0 0 1], 3° from pointing at a bonded neighbour)", "series": ["Displacing Al, bonded to 4 N, in AlN (wurtzite structure), as the kick's direction (indexed in hexagonal axes) changes", "Displacing an atom A, bonded to 4 X, in crystals AX of the wurtzite structure, with the kick's direction fixed (about 3° off [0 0 0 1], 3° from pointing at a bonded neighbour), as the crystal changes"], "method": "Born–Oppenheimer molecular dynamics in r²SCAN, in VASP (plane waves to 400 eV, the PAW files Al_GW, N_GW_new, the Γ point alone, no spin, and Gaussian smearing of 0.1 eV), in a cell of 192 atoms at the lattice constants of r²SCAN. One atom of the relaxed crystal is given the kick, and our own velocity Verlet integrator moves the atoms on VASP's forces. Friction on the half of the atoms that lie farthest from the kick stands in for the rest of the crystal. A trajectory ends once every atom is back on a site of its own element, though not necessarily its first one, or once the damage has stopped changing. What is left is then relaxed, and counts as damage if an atom is still out of place and the cell lies over 0.5 eV above the perfect one. The kick is raised in strides of 20%, or more while no atom gets far, and the first stride that leaves damage is halved. Where an atom first went over 1.8 bonds and came back, at under two thirds of the threshold, the kicks 9.5% on either side are tried too.", "limits": "The nuclei are classical and start at rest, with no thermal or zero-point motion, which would blur the threshold. The electrons stay in their lowest state without spin, so excited states and doping play no part. The cell as a whole is neutral, though a vacancy and an interstitial in it can take opposite charges. Damage counts as lasting if it's still there at the end, however small the barrier to its healing, so much of it may not survive at room temperature. A stronger kick doesn't always leave more damage, and a narrow window of damage can be missed between the kicks that were tried, or below them.", "tests_of_the_method": "The cell's size, the friction and the rules for ending a trajectory were tested without DFT, on 180 thresholds in eight classical models of Si, diamond, SiC, GaN, CdTe, quartz and MgO, against longer runs in cells of about 4,000 atoms with no friction, and with the damage relaxed in both. Of the thresholds for any damage, 60% were the same and 86% within 20%, but 8% differed by over a factor of 1.5, and those for a vacancy and an interstitial did about as well. In the same models a search in steps of 9.5% found a lower window of damage in a tenth of the cases, a median 30% lower. The PAW files' errors at short range are from two free atoms' energy in r²SCAN, in VASP at 400 eV, less that with all electrons, in PySCF. Of 24 relaxed vacancy–interstitial pairs that were drawn at random (in Al2O3, AlN, GaAs, Ge, MgO, Si3N4, SiC, SiGe, SiO2), and run for 0.5 ps at about 250 K, 24 lasted. ", "lab_check": "In tetrahedral semiconductors this method passed its check against measurements. It sets r²SCAN's least threshold for a vacancy and an interstitial, over 10 to 16 directions, against one study's least threshold for each atom, as measured by irradiation with electrons: Si in Si, 10.4 against 12.9 eV (−19%, Loferski and Rappaport, Phys. Rev. 111, 432 (1958)); Ge in Ge, 9.52 against 14.5 eV (−34%, Loferski and Rappaport, Phys. Rev. 111, 432 (1958)); C in diamond, 31.1 against 35 eV (−11%, Phys. Rev. B 14, 3690 (1976)); C in SiC (3C), 18 against 21 eV (−14%, Limoge, C. R. Physique 9, 370 (2008)); As in GaAs, 10.4 against 10 eV (+4%, Barry et al., IEEE Trans. Nucl. Sci. 37, 1726 (1990)); P in InP, 10.4 against 8 eV (+30%, Massarani and Bourgoin, Phys. Rev. B 34, 2470 (1986)); Ga in GaN, 23.7 against 19 eV (+25%, IEEE Trans. Nucl. Sci. (2002)). The median error is 19%, against a pass mark of 25%. Of the 13 pairs whose measured values differ by a factor of 1.5 or more, 11 are in the right order, against a mark of 80%, and the error in their log ratios is 32% of those ratios' size, against a mark of 50%. Our rule for an empty site was changed after InP's first results had been seen. That is 7 of the 14 atoms that were planned, and the rest were left out for their cost and their little use in chips. Indium in InP wasn't among them, as its two measurements disagree (3 to 4 eV, and 6.7), but our 10.4 eV is at least 55% over both, and with 6.7 the pairs' order would just miss its mark. Our damage may be among any element and has to last only a picosecond or less, whereas a measurement is put down to one element, and sees only defects that last far longer.", "crystal_in_r²SCAN": {"name": "AlN (wurtzite structure)", "axes_in_which_directions_are_indexed_Å": {"a": [3.103, 0.0, 0.0], "b": [-1.552, 2.687, 0.0], "c": [0.0, 0.0, 4.976]}, "volume_per_atom_Å³": 10.37, "masses_Da": {"Al": 26.98, "N": 14.01}, "shortest_distance_between_the_supercell's_images_Å": 13.6, "the_struck_atom's_bonds_Å": {"N": [1.89, 1.89, 1.89, 1.9]}, "the_struck_atom's_Bader_charge": 2.4, "mean_Bader_charges": {"Al": 2.4, "N": -2.4}}, "direction": {"name": "about 3° off [0 0 0 1], 3° from pointing at a bonded neighbour", "unit_vector": [0.011, 0.052, 0.999], "atoms_near_its_line": [{"element": "N", "ahead_Å": 1.9, "aside_Å": 0.1}, {"element": "Al", "ahead_Å": 2.42, "aside_Å": 1.88}, {"element": "Al", "ahead_Å": 2.46, "aside_Å": 1.84}, {"element": "Al", "ahead_Å": 2.58, "aside_Å": 1.66}, {"element": "N", "ahead_Å": 4.35, "aside_Å": 1.88}, {"element": "N", "ahead_Å": 4.47, "aside_Å": 1.56}, {"element": "Al", "ahead_Å": 4.97, "aside_Å": 0.26}]}, "threshold_displacement_energy_in_r²SCAN": {"for_any_lasting_damage": {"eV": 102.0, "between_eV": [97.2, 106.0]}, "for_a_vacancy_and_an_interstitial": {"eV": 102.0, "between_eV": [97.2, 106.0]}, "about": "Each is the middle of the two kicks that it lies between. The second needs an empty site: one that is left over when as many sites as possible are each given an atom of their own, within 0.8 of their shortest bond, or 0.65 for an atom of another element that has a nearer site. The second is usually sought up to three times the first, or 153 eV. The first also counts switched bonds and swapped atoms, if they cost over 0.5 eV. Either counts damage among any of the crystal's elements, and not only the struck one."}, "kicks_tried_in_r²SCAN": [{"kick_eV": 11.9, "outcome": "no damage: the crystal healed", "farthest_move_of_the_struck_atom_Å": 0.78, "most_kinetic_energy_of_another_atom_eV": 6.2, "fs": 66, "steps": 35, "drift_in_energy_as_percent_of_the_kick": 0.9}, {"kick_eV": 14.3, "outcome": "no damage: the crystal healed", "farthest_move_of_the_struck_atom_Å": 0.84, "most_kinetic_energy_of_another_atom_eV": 7.8, "fs": 64, "steps": 38, "drift_in_energy_as_percent_of_the_kick": 0.8}, {"kick_eV": 17.2, "outcome": "no damage: the crystal healed", "farthest_move_of_the_struck_atom_Å": 0.9, "most_kinetic_energy_of_another_atom_eV": 9.8, "fs": 62, "steps": 41, "drift_in_energy_as_percent_of_the_kick": 0.8}, {"kick_eV": 20.6, "outcome": "no damage: the crystal healed", "farthest_move_of_the_struck_atom_Å": 1.08, "most_kinetic_energy_of_another_atom_eV": 12.2, "fs": 135, "steps": 67, "drift_in_energy_as_percent_of_the_kick": 0.8}, {"kick_eV": 24.8, "outcome": "no damage: the crystal healed", "farthest_move_of_the_struck_atom_Å": 1.16, "most_kinetic_energy_of_another_atom_eV": 15.2, "fs": 128, "steps": 74, "drift_in_energy_as_percent_of_the_kick": 0.5}, {"kick_eV": 29.7, "outcome": "no damage: the crystal healed", "farthest_move_of_the_struck_atom_Å": 1.22, "most_kinetic_energy_of_another_atom_eV": 18.8, "fs": 126, "steps": 80, "drift_in_energy_as_percent_of_the_kick": 0.6}, {"kick_eV": 35.7, "outcome": "no damage: the crystal healed", "farthest_move_of_the_struck_atom_Å": 1.23, "most_kinetic_energy_of_another_atom_eV": 23.4, "fs": 126, "steps": 94, "drift_in_energy_as_percent_of_the_kick": 0.5}, {"kick_eV": 42.8, "outcome": "no damage: the crystal healed", "farthest_move_of_the_struck_atom_Å": 1.32, "most_kinetic_energy_of_another_atom_eV": 28.9, "fs": 144, "steps": 107, "drift_in_energy_as_percent_of_the_kick": 0.4}, {"kick_eV": 51.4, "outcome": "no damage: the crystal healed", "farthest_move_of_the_struck_atom_Å": 1.43, "most_kinetic_energy_of_another_atom_eV": 35.6, "fs": 151, "steps": 120, "drift_in_energy_as_percent_of_the_kick": 0.4}, {"kick_eV": 61.6, "outcome": "no damage: the crystal healed", "farthest_move_of_the_struck_atom_Å": 1.55, "most_kinetic_energy_of_another_atom_eV": 43.7, "fs": 143, "steps": 117, "drift_in_energy_as_percent_of_the_kick": 0.2}, {"kick_eV": 74.0, "outcome": "no damage: the crystal healed", "farthest_move_of_the_struck_atom_Å": 1.7, "most_kinetic_energy_of_another_atom_eV": 53.7, "fs": 217, "steps": 152, "drift_in_energy_as_percent_of_the_kick": 0.0}, {"kick_eV": 88.7, "outcome": "no damage: the crystal healed", "farthest_move_of_the_struck_atom_Å": 1.91, "most_kinetic_energy_of_another_atom_eV": 65.6, "fs": 226, "steps": 161, "drift_in_energy_as_percent_of_the_kick": 0.0}, {"kick_eV": 97.2, "outcome": "no damage: the crystal healed", "farthest_move_of_the_struck_atom_Å": 2.08, "most_kinetic_energy_of_another_atom_eV": 72.5, "fs": 252, "steps": 184, "drift_in_energy_as_percent_of_the_kick": -0.5}, {"kick_eV": 106.0, "outcome": "damage (empty sites: 2 N; atoms between sites or sharing one: 4 N)", "farthest_move_of_the_struck_atom_Å": 4.48, "most_kinetic_energy_of_another_atom_eV": 79.7, "stored_energy_eV": 18.89, "fs": 669, "steps": 294, "drift_in_energy_as_percent_of_the_kick": -0.3}], "course_of_the_weakest_damaging_kick_in_r²SCAN": {"kick_eV": 106.0, "columns": ["fs", "the struck atom's distance from its site, Å", "its kinetic energy, eV", "the cell's potential energy, eV"], "rows": [[3.28, 0.87, 76.48, 26.12], [5.07, 1.21, 26.69, 38.03], [7.03, 1.41, 9.1, 17.78], [10.82, 1.65, 4.75, 54.25], [16.02, 1.89, 1.63, 40.0], [23.92, 2.08, 0.47, 44.34], [35.84, 2.24, 0.24, 54.12], [53.49, 2.4, 0.18, 68.45], [81.05, 2.62, 0.4, 66.66], [120.6, 3.4, 2.26, 51.1], [181.21, 4.09, 0.73, 48.72], [270.32, 3.41, 0.12, 42.77], [405.05, 3.45, 0.05, 34.78], [608.88, 2.92, 0.12, 26.93]], "highest_potential_energy": {"eV": 74.61, "as_percent_of_the_kick": 70, "fs": 59.9, "the_struck_atom's_distance_from_its_site_Å": 2.44}, "most_kinetic_energy_of_another_atom": {"element": "N", "eV": 79.67, "fs": 7.7}, "closest_approaches_Å": {"Al–Al": 1.7, "Al–N": 0.93, "N–N": 1.21}, "error_of_the_PAW_files_for_two_free_atoms_that_close_as_percent_of_the_kick": {"Al–Al": 0.0, "Al–N": 0.8, "N–N": 0.1}}, "what_it_leaves_in_r²SCAN": {"kick_eV": 106.0, "the_struck_atom_ends": "on another site of its own element, 3.0 Å from its start", "empty_sites": [{"element": "N", "from_the_struck_atom's_site_Å": 1.9}, {"element": "N", "from_the_struck_atom's_site_Å": 6.87}], "atoms_out_of_place": 4, "those_atoms": [{"atom": "another N (number 110)", "moved_Å": 2.82, "nearest_site": "N", "from_that_site_Å": 0.92, "from_the_nearest_empty_site_or_its_periodic_image_Å": 2.82, "shares_that_site_with_number": 58, "neighbours_Å": [["N", 1.49], ["Al", 1.75], ["Al", 1.96], ["Al", 2.02], ["Al", 2.17]]}, {"atom": "another N (number 54)", "moved_Å": 2.67, "nearest_site": "N", "from_that_site_Å": 0.51, "from_the_nearest_empty_site_or_its_periodic_image_Å": 5.1, "shares_that_site_with_number": 159, "neighbours_Å": [["N", 1.5], ["Al", 1.83], ["Al", 1.84], ["Al", 1.94]]}, {"atom": "another N (number 159)", "moved_Å": 1.04, "nearest_site": "N", "from_that_site_Å": 1.04, "from_the_nearest_empty_site_or_its_periodic_image_Å": 4.39, "shares_that_site_with_number": 54, "neighbours_Å": [["N", 1.5], ["Al", 1.76], ["Al", 1.86], ["Al", 2.02]]}, {"atom": "another N (number 58)", "moved_Å": 0.63, "nearest_site": "N", "from_that_site_Å": 0.63, "from_the_nearest_empty_site_or_its_periodic_image_Å": 3.61, "shares_that_site_with_number": 110, "neighbours_Å": [["N", 1.49], ["Al", 1.81], ["Al", 1.83], ["Al", 1.88]]}], "atoms_that_took_a_like_atom's_site": 3, "stored_energy_eV": 18.89, "stored_as_percent_of_the_kick": 18}, "energies_by_method": {"about": "Single points in VASP, without spin, on the r²SCAN structures from the kick of 106.0 eV, each less the perfect cell's energy in the same method. They show how far the methods agree on the energies behind the threshold, and aren't thresholds themselves.", "potential_energy_of_its_highest_frame": {"r²SCAN": {"eV": 74.61}, "PBEsol": {"eV": 69.97, "percent_over_r²SCAN": -6.2}, "RPBE": {"eV": 72.14, "percent_over_r²SCAN": -3.3}, "HSE06": {"eV": 74.22, "percent_over_r²SCAN": -0.5}, "with_other_settings": {"r²SCAN on four k-points": {"eV": 74.67, "percent_over_r²SCAN": 0.1}}, "the_methods_agree_on_its_sign": true}, "energy_stored_in_the_relaxed_damage": {"r²SCAN": {"eV": 18.89}, "PBEsol": {"eV": 17.26, "percent_over_r²SCAN": -8.7}, "RPBE": {"eV": 17.96, "percent_over_r²SCAN": -4.9}, "HSE06": {"eV": 18.31, "percent_over_r²SCAN": -3.1}, "with_other_settings": {"r²SCAN on four k-points": {"eV": 18.93, "percent_over_r²SCAN": 0.2}}, "the_methods_agree_on_its_sign": true}, "spin": "In r²SCAN, a start from parallel moments on the atoms around the damage finds no lower state with spin."}, "projectiles_from_r²SCAN's_threshold_for_any_damage": {"about": "The least energy with which each could hand a free atom of this element 102.0 eV, in one head-on collision. These aren't a real ion's thresholds: it loses energy on its way in and pushes on several atoms at once, but in a compound can hand on more by way of another element's atom.", "ions_eV": {"H": 735.0, "He": 227.0, "B": 125.0, "F": 105.0, "Ar": 106.0, "As": 131.0, "Xe": 180.0}, "electron_keV": 731.0}, "structures": {"about": "Lengths are in Å, positions are Cartesian, and atoms are counted from 0.", "primitive_cell": {"symbols": ["Al", "Al", "N", "N"], "cell": [[3.1032, 0.0, 0.0], [-1.5516, 2.6875, 0.0], [0.0, 0.0, 4.9755]], "positions": [[0.0, 1.7916, 4.9638], [1.5516, 0.8958, 2.4761], [0.0, 1.7916, 1.8864], [1.5516, 0.8958, 4.3742]]}, "struck_atom_of_the_primitive_cell": 0, "supercell_in_primitive_vectors": [[3, 3, -2], [-3, -3, -2], [1, 5, 0]], "struck_atom_of_the_supercell": {"number": 0, "starts_at": [-3.103, -3.583, -4.987]}, "supercell_after_the_kick_of_106.0_eV": {"symbols": ["Al", "Al", "N", "N", "Al", "Al", "N", "N", "Al", "Al", "N", "N", "Al", "Al", "N", "N", "Al", "Al", "N", "N", "Al", "Al", "N", "N", "Al", "Al", "N", "N", "Al", "Al", "N", "N", "Al", "Al", "N", "N", "Al", "Al", "N", "N", "Al", "Al", "N", "N", "Al", "Al", "N", "N", "Al", "Al", "N", "N", "Al", "Al", "N", "N", "Al", "Al", "N", "N", "Al", "Al", "N", "N", "Al", "Al", "N", "N", "Al", "Al", "N", "N", "Al", "Al", "N", "N", "Al", "Al", "N", "N", "Al", "Al", "N", "N", "Al", "Al", "N", "N", "Al", "Al", "N", "N", "Al", "Al", "N", "N", "Al", "Al", "N", "N", "Al", "Al", "N", "N", "Al", "Al", "N", "N", "Al", "Al", "N", "N", "Al", "Al", "N", "N", "Al", "Al", "N", "N", "Al", "Al", "N", "N", "Al", "Al", "N", "N", "Al", "Al", "N", "N", "Al", "Al", "N", "N", "Al", "Al", "N", "N", "Al", "Al", "N", "N", "Al", "Al", "N", "N", "Al", "Al", "N", "N", "Al", "Al", "N", "N", "Al", "Al", "N", "N", "Al", "Al", "N", "N", "Al", "Al", "N", "N", "Al", "Al", "N", "N", "Al", "Al", "N", "N", "Al", "Al", "N", "N", "Al", "Al", "N", "N", "Al", "Al", "N", "N", "Al", "Al", "N", "N"], "cell": [[4.6548, 8.0624, -9.9511], [-4.6548, -8.0624, -9.9511], [-4.6548, 13.4373, 0.0]], "positions": [[-3.13, -1.78, -2.55], [-1.55, -4.49, -7.51], [-3.12, -3.61, -8.06], [-1.56, -4.49, -5.59], [-4.67, -0.89, -5.02], [-3.13, -1.82, -7.49], [-4.67, -0.89, -8.04], [-3.11, -1.81, -5.56], [-6.21, 1.8, -5.0], [-4.65, 0.91, -7.49], [-6.22, 1.8, -8.06], [-4.66, 0.91, -5.59], [-7.77, 4.46, -5.01], [-6.2, 3.59, -7.49], [-7.76, 4.48, -8.09], [-6.2, 3.59, -5.59], [-1.56, -0.9, -9.96], [0.02, -1.82, -12.42], [-1.53, -0.96, -12.98], [0.02, -1.8, -10.52], [-1.55, -0.91, -5.0], [0.0, -1.79, -7.49], [-1.6, -0.97, -8.06], [0.0, -1.8, -5.58], [-1.54, -0.97, -0.2], [0.03, -1.81, -2.55], [-1.56, -0.93, -3.09], [0.04, -1.83, -0.68], [-3.08, 1.79, -9.98], [-1.59, 0.87, -12.56], [-3.17, 1.85, -12.96], [-1.59, 0.86, -10.66], [-3.1, 1.79, -5.0], [-1.57, 0.85, -7.47], [-3.08, 1.81, -8.07], [-1.6, 0.85, -5.57], [-3.13, 1.83, -0.12], [-1.53, 0.92, -2.57], [-3.11, 1.8, -3.1], [-1.55, 0.89, -0.63], [-4.65, 4.48, -5.01], [-3.04, 3.6, -7.47], [-4.63, 4.48, -8.05], [-3.08, 3.6, -5.57], [-4.66, 4.49, -0.02], [-3.12, 3.6, -2.52], [-4.67, 4.49, -3.11], [-3.11, 3.61, -0.64], [-6.21, 7.15, -5.02], [-4.64, 6.27, -7.48], [-6.2, 7.15, -8.07], [-4.65, 6.28, -5.58], [0.0, 1.71, -10.14], [1.58, 0.86, -12.48], [-1.6, 0.99, -15.03], [1.6, 0.86, -10.63], [0.01, 1.85, -5.27], [1.54, 0.87, -7.45], [-0.03, 1.25, -8.39], [1.62, 0.83, -5.53], [0.05, 1.81, -0.13], [1.55, 0.9, -2.58], [0.0, 1.8, -3.17], [1.58, 0.89, -0.66], [0.03, 1.82, 5.03], [1.53, 0.89, 2.45], [0.05, 1.83, 1.77], [1.52, 0.89, 4.36], [-1.53, 4.5, -9.93], [-0.03, 3.58, -12.41], [-1.53, 4.49, -13.04], [0.01, 3.58, -10.53], [-1.57, 4.55, -4.94], [0.09, 3.95, -7.32], [-1.52, 4.59, -8.04], [0.01, 3.77, -5.42], [-1.55, 4.48, -0.04], [0.0, 3.58, -2.56], [-1.58, 4.51, -3.06], [0.0, 3.6, -0.65], [-3.09, 7.17, -9.96], [-1.55, 6.28, -12.44], [-3.09, 7.16, -13.04], [-1.52, 6.29, -10.54], [-3.12, 7.19, -4.98], [-1.53, 6.36, -7.44], [-3.09, 7.19, -8.06], [-1.56, 6.33, -5.55], [-3.11, 7.17, 0.0], [-1.56, 6.29, -2.47], [-3.11, 7.18, -3.08], [-1.56, 6.29, -0.58], [-4.64, 9.85, -9.95], [-3.09, 8.95, -12.45], [-4.64, 9.83, -13.03], [-3.09, 8.96, -10.55], [-4.66, 9.85, -5.01], [-3.09, 8.98, -7.47], [-4.65, 9.84, -8.05], [-3.11, 8.97, -5.58], [-4.66, 9.86, -0.01], [-3.11, 8.96, -2.49], [-4.68, 9.84, -3.12], [-3.11, 8.96, -0.6], [1.55, 4.47, -9.92], [3.13, 3.55, -12.45], [0.04, 1.83, -12.99], [3.09, 3.58, -10.57], [1.58, 4.5, -4.88], [3.06, 3.57, -7.48], [0.11, 2.2, -7.25], [3.08, 3.58, -5.58], [1.55, 4.47, -0.02], [3.12, 3.58, -2.47], [1.58, 4.48, -3.01], [3.11, 3.58, -0.57], [0.03, 7.17, -9.94], [1.55, 4.47, -15.06], [0.0, 7.16, -13.08], [1.52, 6.21, -10.63], [-0.01, 7.18, -4.91], [1.73, 6.88, -7.17], [0.07, 7.22, -8.03], [1.53, 6.25, -5.44], [0.0, 7.17, 0.01], [1.55, 6.26, -2.45], [0.0, 7.18, -3.03], [1.54, 6.27, -0.57], [-1.54, 9.85, -9.97], [0.0, 8.96, -12.48], [-1.55, 9.85, -13.06], [0.0, 8.94, -10.59], [-1.56, 9.85, -4.97], [0.03, 9.03, -7.47], [-1.53, 9.85, -8.07], [0.0, 8.97, -5.56], [-1.56, 9.86, 0.0], [-0.02, 8.97, -2.44], [-1.57, 9.85, -3.07], [-0.01, 8.97, -0.56], [-3.09, 12.53, -9.94], [-1.55, 11.64, -12.46], [-3.1, 12.52, -13.06], [-1.54, 11.64, -10.56], [-3.08, 12.51, -4.99], [-1.53, 11.63, -7.46], [-3.06, 12.48, -8.04], [-1.53, 11.62, -5.57], [-3.1, 12.54, -0.04], [-1.54, 11.65, -2.49], [-3.09, 12.52, -3.1], [-1.53, 11.65, -0.6], [3.14, 7.12, -4.91], [4.62, 6.29, -7.49], [3.14, 7.04, -8.35], [4.67, 6.22, -5.58], [1.46, 9.93, -4.88], [3.14, 8.94, -7.97], [1.54, 9.92, -8.2], [2.93, 8.29, -6.35], [0.0, 12.56, -4.99], [1.56, 11.66, -7.5], [0.01, 12.55, -8.07], [1.54, 11.66, -5.59], [0.02, 12.55, 0.01], [1.55, 11.68, -2.45], [0.01, 12.56, -3.08], [1.58, 11.67, -0.56], [-1.57, 15.21, -9.97], [0.0, 14.33, -12.45], [-1.55, 15.24, -13.08], [0.0, 14.34, -10.56], [-1.55, 15.22, -4.98], [-0.01, 14.34, -7.48], [-1.57, 15.23, -8.08], [0.01, 14.34, -5.58], [-1.54, 15.22, -0.02], [0.0, 14.34, -2.49], [-1.53, 15.24, -3.09], [0.02, 14.33, -0.59], [3.09, 12.54, -5.0], [4.64, 11.63, -7.52], [3.11, 12.55, -8.08], [4.65, 11.64, -5.59], [1.55, 15.22, -4.99], [3.09, 14.34, -7.48], [1.54, 15.23, -8.06], [3.1, 14.32, -5.58], [0.01, 17.89, -4.98], [1.53, 17.02, -7.47], [-0.03, 17.9, -8.07], [1.55, 17.01, -5.58]]}}, "run_times": ["r²SCAN relaxation of the crystal's own cell in VASP (4 atoms): 152 s on 16 vCPUs (AMD EPYC).", "r²SCAN relaxation in VASP (192 atoms): 299 s on 32 vCPUs (Intel Xeon).", "a leg of a r²SCAN trajectory in VASP, 29 runs (192 atoms): 354 to 3,770 s each on 32 vCPUs (AMD EPYC, Intel Xeon).", "r²SCAN relaxation after a trajectory, in VASP (192 atoms): 828 s on 32 vCPUs (AMD EPYC).", "single points in VASP (r²SCAN, PBEsol, RPBE), 3 runs (192 atoms): 127 to 198 s each on 32 vCPUs (AMD EPYC).", "single point in VASP (r²SCAN), 4 runs (192 atoms): 149 to 544 s each on 32 vCPUs (AMD EPYC).", "single points in VASP (r²SCAN, HSE06), 3 runs (192 atoms): 705 to 882 s each on 32 vCPUs (AMD EPYC).", "r²SCAN single point in VASP, with Bader's charges by critic2 (192 atoms): 220 s on 32 vCPUs (AMD EPYC)."]}